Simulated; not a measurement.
{"step": "Ru(C6H6)(chd)* → Ru(chd)* + C6H6*", "covered_by": "H*, 26 in the cell, or 16.1 a nm²", "abbreviations": {"chd": "1,3-cyclohexadiene, C6H8", "C6H6": "benzene, C6H6"}, "face": "RuAl(100)", "about": "Part of a network of reactions for the thermal atomic layer deposition of RuAl on itself. The slab was cut from the crystal at rev-vdW-DF2's lattice (a = 2.993 Å), and is 8.8 Å thick, with its lowest 57% of atoms held and Al outermost. In rev-vdW-DF2 it had the lowest surface energy of 8 endings of 5 low-index faces that aren't polar, each in its smallest cell, at chemical potentials midway between those of the film's equilibria with its two neighbouring solids. In rev-vdW-DF2's tests of this slab with Cl, CO and an adatom, a finer k-mesh than the energies' moved an energy of adsorption by up to 0.02 eV (0.9%), a wider cell (where the site was the same) by 0.02 eV (0.9%), and more held layers by 0.02 eV (1.2%), where the percentages are of those energies' mean size.", "method": "Plane-wave PAW DFT in our DFT code. rev-vdW-DF2 made the structures and vibrations, from starts that learned potentials proposed, and r²SCAN+rVV10, optB88-vdW and RPBE are single points on those structures. optB88-vdW is close kin to rev-vdW-DF2, so their agreement shows little. RPBE has no dispersion, so it binds large fragments too weakly, to the slab and to each other. A star marks what is adsorbed. Energies are electronic, with no zero-point energy unless they say so. PET-MAD ran with D3 dispersion. The slab is Al72Ru54, with its lowest 72 atoms held, in a cell of 1.61 nm² by 30 Å, with a dipole correction. Its k-mesh is 2×2 shifted for structures and 3×3 for energies, which are extrapolated from a Gaussian smearing of 0.2 eV. Each energy had a search for lower electronic states. rev-vdW-DF2's also tested for a magnet, and the other methods have spin only where it found one. In a bond or a structure the slab's atoms are marked (s) and the layer's (l), and z is from the slab's highest atom under the layer alone. Atoms count as bonded within 1.22 times the sum of their covalent radii plus 0.1 Å, and hollows of different stacking aren't told apart. Wavenumbers are with the slab held still, so by the reduced mass the stretch of a bond to one of its atoms is too low, by up to about half where that atom is much the lighter. The layer is held still too, so the stretch of a heavy atom's bond to one of its light atoms can be several times too low. The layer's copies are spectators, and whatever the equation names is added to them. Every structure has that same count, which stay whole on the slab but are arranged anew, and its energy is taken against the layer alone, as its own search arranged it, which needn't be the lowest way. What is added can squeeze the spectators into the rest of a small cell, which can cost more than on a wide face at this coverage. Only a metal atom that is added, bare or in a complex, may bond to spectators, and not if one of its ligands is their like. Any other bond to one counts as another species, and so as another step. Whether such a layer would form, or last at a process's temperature, isn't tested here. Each reactant and product is at its lowest found, in a cell of its own with the whole layer. But Ru(C6H6)(chd)* was sought by landing the free molecule, so a lower form may lie behind a barrier. A path may pass through such a form, and the values still count from the given one.", "the_layer_alone_in_rev-vdW-DF2": {"copies_by_their_bonds": {"H to 1 Ru": 15, "H to 1 Al": 11}}, "search": "The learned potential PET-MAD began 64 scans, and refined the lowest. DFT tried 4 of its lowest paths, and a lower one may exist. Moves between sites, of the spectators too, are taken to be faster than the step.", "known_errors": ["Against 15 barriers of small molecules on Ru, Rh, Ir and NiAl, derived from measurements (three are those of functionals that match molecular beams, one of them RPBE), the mean absolute error was 0.41 eV (46% of the mean size) in rev-vdW-DF2, 0.50 (55%) in r²SCAN+rVV10, 0.35 (39%) in optB88-vdW and 0.16 (18%) in RPBE. On average rev-vdW-DF2 put the 7 from the gas 0.56 eV (77%) too low, the 5 splittings on the surface 0.29 eV (31%) too low and the 3 recombinations 0.28 eV (22%) too high. In rev-vdW-DF2, 29 differences between them of over 0.2 eV (0.87 on average) were 58% off, and 86% had the right sign. So rev-vdW-DF2 missed our pass mark (0.2 eV and 25%, with differences under 50% off and 85% right in sign). RPBE met it. Trends between faces are barely tested. No measured case had a halogen, a precursor or a large ligand, or was on Mo or a silicide.", "In all 26 whole reactions that were checked against tabulated enthalpies (of metal halides, carbonyls and RuO₄), all four methods put the way from the gaseous precursor to the film too far uphill, by a mean 1.6 to 1.9 eV a molecule (47% to 57% of the mean size). Their spread doesn't show this error, and how it's shared among the steps is unknown.", "That check is of clean faces. Among spectators only two values were checked, water's binding among O on Ru and CO's barrier to burning among O on Rh (with 0.44 of a layer, against the measured 0.5), and the mean absolute error was 0.18 eV (20% of the mean size) in rev-vdW-DF2, 0.33 (37%) in r²SCAN+rVV10, 0.18 (21%) in optB88-vdW and 0.27 (30%) in RPBE. These are too few for a pass.", "A lower arrangement may exist. A fragment that is no step's reactant has seldom had such a start.", "Of 161 random states and tops on covered faces, a search twice as long from another seed found one lower by over 0.1 eV for 29 (18%), by 1.12 eV at most, and only a higher one for 25. It found one for 1 of the 2 that had none.", "In 14 random cases with no spin in the narrower cells, VASP's r²SCAN+rVV10 gave the saddles' heights over their two ends within 0.008 eV of this program's on average (1.0% of their mean size), and 0.04 eV at worst."], "outcome": "The top is a saddle that was converged on DFT's forces, with a negative curvature along its mode. DFT relaxations from its two sides gave the structures before and after it. Those could stop at 0.05 eV/Å, so either may be a shelf and no true minimum. It's the highest point of a path of several stages, not all of which DFT followed.", "top_above_the_reactants_eV": {"covered": {"rev-vdW-DF2": 1.29}}, "top_above_the_free_molecule_eV": {"covered": {"rev-vdW-DF2": -0.44, "r²SCAN+rVV10": -0.72, "optB88-vdW": -0.49, "RPBE": 1.19, "range": "1.91 eV, 269% of their mean size (0.28 eV without RPBE)", "signs": "differ, but only by RPBE's"}}, "rates": {"about": "By transition-state theory, at kT/h over the highest in free energy of the top and the two sides, with no tunnelling, diffusion or count of equivalent paths. Where two fragments meet, a constant is per site, and is to be multiplied by both coverages. The adsorbate's atoms vibrate harmonically on a rigid slab, with imaginary modes and those under 50 cm⁻¹ raised to that, which understates the entropy of what is loosely bound. They leave out the layer's own vibrations and the entropy of its arrangements. The products apart have no energy here, so no rise to them is counted.", "°C": [200, 300, 400], "forward": {"rev-vdW-DF2_zero_point_change_to_the_top_eV": -0.05, "rev-vdW-DF2_prefactor_over_the_top_at_300_°C_per_s": "1.7e+13", "log10_rate_constant_per_s": {"rev-vdW-DF2": [-0.1, 2.3, 3.9], "r²SCAN+rVV10": [0.2, 2.5, 4.1], "optB88-vdW": [0.7, 2.9, 4.5], "RPBE": [0.2, 2.5, 4.1], "range": [0.8, 0.6, 0.6], "range_without_RPBE": [0.8, 0.6, 0.6]}}, "from_the_gas": {"about": "Of an ideal gas that is trapped at every collision, and then either leaves or takes this step, on 15 sites a nm². It assumes a free way to where the path begins, which may be a ready hole in the layer, so the real chance may be orders of magnitude lower.", "collisions_per_site_and_s_at_10_Pa": [5000.0, 4600.0, 4200.0], "log10_chance_per_collision_if_the_way_in_is_free": {"rev-vdW-DF2": [-0.7, -1.4, -1.9], "r²SCAN+rVV10": [0.0, 0.0, -0.2], "optB88-vdW": [-0.3, -0.9, -1.5], "RPBE": [-17.8, -15.6, -14.0], "range": [17.8, 15.6, 13.8], "range_without_RPBE": [0.7, 1.4, 1.7]}}}, "in_rev-vdW-DF2": {"apart": {"Ru(C6H6)(chd)*": "C to 1 Al (×4)"}, "along_the_path": {"before": {"eV_against_the_top_on_the_structures_mesh": -0.81, "parting_Ru1–C22_Å": 2.05, "bonded": "C to 1 Al (×4)"}, "top": {"eV_against_the_top_on_the_structures_mesh": 0.0, "parting_Ru1–C22_Å": 2.22, "bonded": "C to 1 Al (×4)"}, "after": {"eV_against_the_top_on_the_structures_mesh": -2.07, "parting_Ru1–C22_Å": 2.95, "bonded": "Ru to 2 Al; C to 1 Al (×4); Ru to a spectator's H (×2)"}}, "at_the_top": {"bonds_to_the_slab_Å": {"C18–Al(s)": [2.54], "C20–Al(s)": [2.06], "C22–Al(s)": [2.54], "C26–Al(s)": [2.15]}, "own_bonds_Å": {"Ru1–C2": 2.1, "Ru1–C4": 2.11, "C2–C4": 1.43, "Ru1–C6": 2.1, "C4–C6": 1.44, "C6–C8": 1.52, "C8–C11": 1.54, "Ru1–C14": 2.1, "C2–C14": 1.45, "C11–C14": 1.52, "C16–C18": 1.38, "C18–C20": 1.5, "Ru1–C22": 2.22, "C20–C22": 1.51, "Ru1–H23": 1.95, "C22–H23": 1.15, "C22–C24": 1.39, "C16–C26": 1.48, "C24–C26": 1.47}, "bader_charge_e": -1.05, "bader_charges_e": {"Ru1": 0.52, "C2": -0.1, "C4": -0.1, "C6": -0.08, "C8": 0.05, "C11": 0.05, "C14": -0.08, "C16": -0.14, "C18": -0.2, "C20": -0.52, "C22": -0.34, "C24": -0.12, "C26": -0.45}, "work_function_eV": {"the_layer_alone": 5.49, "with_it": 4.37}, "moment_of_the_cell_μB": 0.48, "wavenumbers_cm-1": "85i 30 45 50 53 75 113 127 147 166 224 259 293 348 412 424 437 445 499 502 547 560 587 606 616 764 771 784 791 794 828 839 854 857 860 886 903 914 920 930 969 982 984 995 998 1037 1052 1088 1118 1152 1160 1218 1222 1236 1282 1293 1295 1307 1345 1373 1387 1399 1415 1427 1438 1442 1522 2415 2635 2900 2912 2957 2974 2990 3019 3032 3033 3040 3055 3065 3086", "to_the_nearest_spectators_Å": ["H23–H(l) 2.15", "H25–H(l) 2.31", "C20–H(l) 2.33"]}}, "notes": ["Ru(C6H6)(chd)* is bound differently on the clean face (no bond to the slab), so the two faces' values are of unlike states.", "The clean face's top is no saddle."], "doubts": ["The barrier to getting through the layer from the gas has no estimate here, and may be what limits this step."], "run_times": ["a search for a fragment's layers with the learned potential PET-MAD (164 atoms): 2,407 s on 16 vCPUs (Intel Xeon).", "anneals by molecular dynamics, and relaxations with a learned potential, and not DFT (152 atoms): 103 s on one shared H100.", "relaxations with a learned potential, and not DFT (152 atoms): 1 s on one shared H100.", "rev-vdW-DF2 relaxation of a slab in our DFT code, 4 runs (152 atoms): 57 to 400 s each on 16 vCPUs (AMD EPYC, Intel Xeon).", "rev-vdW-DF2 single point on a slab in our DFT code, with a search for lower electronic states, 3 runs (152 atoms): 43 to 366 s each on 16 vCPUs (AMD EPYC, Intel Xeon).", "a search for a fragment's poses with the learned potential PET-MAD (153 atoms): 1,210 s on 16 vCPUs (AMD EPYC).", "a search for a step's saddles with the learned potential PET-MAD, 2 runs (153 to 179 atoms): 6,208 to 7,087 s each on 16 vCPUs (AMD EPYC, Intel Xeon).", "a search for a fragment's poses among spectators with the learned potential PET-MAD (179 atoms): 682 s on 16 vCPUs (AMD EPYC).", "rev-vdW-DF2 search for a saddle and its ends in our DFT code, with the learned potential PET-MAD choosing the steps (179 atoms): 25,031 s on 16 vCPUs (AMD EPYC).", "r²SCAN+rVV10 single point on a slab in our DFT code, with a search for lower electronic states (152 atoms): 619 s on 16 vCPUs (Intel Xeon).", "optB88-vdW single point on a slab in our DFT code, with a search for lower electronic states (152 atoms): 168 s on 16 vCPUs (Intel Xeon).", "RPBE single point on a slab in our DFT code, with a search for lower electronic states (152 atoms): 95 s on 16 vCPUs (Intel Xeon).", "rev-vdW-DF2 single point on a slab in our DFT code, with a search for lower electronic states (179 atoms): 417 s on 32 vCPUs (AMD EPYC).", "r²SCAN+rVV10 single point on a slab in our DFT code, with a search for lower electronic states (179 atoms): 434 s on 32 vCPUs (AMD EPYC).", "optB88-vdW single point on a slab in our DFT code, with a search for lower electronic states (179 atoms): 256 s on 32 vCPUs (Intel Xeon).", "RPBE single point on a slab in our DFT code, with a search for lower electronic states (179 atoms): 218 s on 32 vCPUs (AMD EPYC).", "rev-vdW-DF2 force constants of an adsorbate by finite differences in our DFT code, 5 runs (179 atoms): 4,581 to 8,544 s each on 16 vCPUs (Intel Xeon)."]}